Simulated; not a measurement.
{"material": "amorphous Sb₃₅Te₆₅", "nominal_atomic_percent": {"Sb": 35.0, "Te": 65.0}, "how_its_cells_were_made": "A learned potential (a NEP) cooled 6 melts of about 99 atoms (starting temperature 1200 K) at 2.1 to 6.3 K/ps, under 0.3 GPa, and another, PET-MAD, annealed them. VASP, in r²SCAN+rVV10 without spin, then relaxed each glass's atoms and volume at 0 K. The melts were cooled under a load, which was chosen to bring six trial glasses near their measured densities. So fast a quench leaves more disorder than a real glass has, and the composition may really crystallise or unmix.", "cell": "Number 1 of 6. One cell's values scatter about the glass's.", "atoms_in_the_cell": {"Sb": 34, "Te": 63}, "structure": {"method": "A learned potential's quench, last relaxed in r²SCAN+rVV10 by our DFT code.", "cubic_cell_side_angstrom": 15.041, "positions_angstrom": {"Sb": [[0.8, 5.2, 4.98], [1.65, 1.6, 13.48], [7.34, 3.26, 1.5], [11.07, 4.5, 14.14], [7.84, 14.16, 0.41], [3.9, 2.09, 9.68], [11.49, 4.32, 7.97], [1.34, 9.31, 9.38], [10.35, 14.69, 10.01], [2.4, 13.55, 10.2], [7.44, 6.58, 6.38], [8.07, 3.28, 10.09], [11.62, 8.09, 0.78], [14.59, 1.87, 1.96], [4.78, 9.82, 3.93], [9.22, 10.06, 4.32], [8.77, 7.55, 12.56], [5.79, 10.47, 14.76], [5.31, 6.0, 9.9], [3.55, 2.07, 2.9], [12.27, 9.12, 9.57], [12.43, 0.9, 13.45], [5.5, 10.01, 10.24], [11.73, 6.35, 5.86], [4.55, 6.06, 3.06], [4.42, 13.54, 2.25], [9.99, 11.22, 13.66], [4.11, 12.99, 6.48], [1.67, 10.56, 1.35], [14.06, 10.17, 5.95], [3.82, 4.28, 14.37], [14.21, 1.33, 9.71], [7.97, 13.68, 6.59], [12.68, 0.07, 6.17]], "Te": [[2.31, 6.05, 10.91], [9.39, 4.93, 5.1], [12.88, 10.79, 14.94], [11.99, 6.91, 13.01], [8.72, 8.82, 0.1], [5.65, 3.56, 11.64], [11.81, 11.03, 7.52], [5.9, 3.62, 3.98], [6.83, 7.75, 3.6], [12.73, 14.79, 1.46], [5.92, 5.83, 0.54], [1.18, 11.43, 7.48], [5.05, 13.32, 9.18], [13.55, 5.5, 9.52], [1.81, 0.43, 8.16], [13.23, 4.74, 4.01], [8.38, 4.82, 13.21], [14.19, 3.23, 14.54], [3.65, 8.57, 1.23], [9.41, 1.07, 7.09], [11.63, 13.28, 12.19], [4.35, 4.31, 7.73], [13.18, 13.88, 8.7], [8.29, 6.14, 9.28], [14.87, 14.69, 12.47], [0.62, 8.43, 3.57], [14.28, 10.52, 11.03], [6.1, 10.98, 6.29], [11.79, 9.13, 3.65], [4.35, 8.31, 8.2], [9.76, 9.97, 10.61], [13.68, 12.22, 4.01], [2.96, 10.41, 11.45], [9.1, 1.22, 13.79], [2.2, 4.28, 1.73], [11.74, 2.4, 11.03], [2.88, 8.08, 5.46], [2.56, 12.03, 3.77], [6.62, 11.75, 2.26], [3.83, 0.12, 12.14], [1.6, 0.13, 1.03], [8.83, 12.27, 9.18], [0.17, 6.58, 7.54], [10.04, 12.75, 4.97], [2.33, 6.7, 13.6], [1.49, 3.39, 10.65], [6.88, 2.56, 7.58], [14.53, 7.18, 1.2], [10.44, 5.47, 1.67], [3.44, 12.27, 14.69], [7.85, 0.44, 11.43], [1.84, 2.57, 5.25], [11.0, 1.88, 2.07], [8.58, 0.83, 2.97], [5.69, 14.86, 4.91], [5.33, 1.66, 0.3], [13.64, 2.62, 7.09], [5.86, 8.05, 12.38], [14.9, 8.99, 14.08], [10.13, 12.56, 1.13], [9.16, 8.77, 6.9], [7.24, 12.37, 13.07], [0.11, 14.44, 4.91]]}}, "density": {"method": "The volume that VASP's r²SCAN+rVV10 gave after the learned potential's quench.", "known_error": "It was about 4% under the measured density in 32 chalcogenide glasses and films.", "g_per_cm3": 5.94}, "thermal_conductivity": {"method": "Calculated by the harmonic theory of Allen and Feldman, in r²SCAN+rVV10 without spin, by our plane-wave PAW DFT code. That relaxed the cell's atoms again at its volume, to 0.003 eV/Å, and found its force constants by perturbation theory, at 300 eV and Γ. They were interpolated to 4×4×4 wavevectors. The long-ranged forces of the Born charges are left out in this cell, where the filled and empty levels at that k-point, which may be a defect's, lie within 0.5 eV, and the levels there are smeared by 0.05 eV. A mode's diffusivity sums its couplings to the others by the heat flux, and we gave that sum's delta function a Gaussian's standard deviation of 0.27 meV, which is four spacings of the lower half of the modes. The modes have Bose–Einstein statistics, and the structure is frozen at every temperature. Anharmonicity, the long free paths of sound waves, any electrons' heat and a film's interfaces are left out.", "known_error": "It usually reads low, and it failed its check on changes. For about 35 chalcogenide glasses and films at room temperature, it gave a median of about 0.75 of the measured value, and 0.6 to 1.15 for eight in ten. Most bulk selenides read about 0.7, as did Ge₂Sb₂Te₅, the best-measured film, while one laboratory's films and two Te-rich glasses mostly read high. It followed the changes among bulk Ge–Ga–Se glasses, but among like tellurides it did worse than assuming none. Other temperatures are unchecked, and many such glasses soften or crystallise below 600 K.", "at_300_k_w_per_m_k": 0.165, "along_x_y_and_z_at_300_k_w_per_m_k": [0.175, 0.162, 0.157], "by_temperature_w_per_m_k": {"100 K": 0.153, "150 K": 0.16, "200 K": 0.163, "250 K": 0.164, "300 K": 0.165, "400 K": 0.165, "500 K": 0.166, "600 K": 0.166}}, "notes_on_the_results": {"remarks": ["6 of the 6 melts showed Bragg peaks at first, and ended amorphous only when cooled again, faster."]}, "run_times": ["r²SCAN+rVV10 relaxation, perturbation theory and Allen–Feldman sums in our DFT code (97 atoms): 2,746 s on 16 vCPUs (AMD EPYC)."]}